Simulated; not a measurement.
{"formula": "ScIrGe", "space_group": "Pnma", "property": "orbital make-up of the electronic states", "method": {"name": "r²SCAN, with Löwdin's projections of the states", "program": "our DFT code", "known_error": "In our tests on 61 crystals, our DFT code and VASP agreed within 0.05 eV on a centre and 1 point on a share nine times in ten, but another choice of orbitals often changes a share by 10 to 60% of itself, and typically moves a centre by 0.1 eV, or by 0.3 for an early metal's d and 0.7 for a metal's p."}, "notes": ["Our DFT code projects the states on free atoms' orbitals, made orthogonal by Löwdin's method, and our own script averages over energy, so counts and shares are approximate.", "A shell's centre is the mean energy of the middle 80% of its filled states, over all its element's atoms, and its marks are the means around their 10% and 90% points. Its count includes its share of the bonds, so a formally empty shell has one too.", "Energies are from the Fermi level, and states are counted down to −12 eV, or −17 for Sc 3d, Ge 4s and Ge 4p. A shell may have gaps between its marks, so its centre is a mean and needn't be a level. Weight in a distant band can pull a mark far out, and the centre too.", "Densities of states are of both spins, and are converged to about 5%, except beside narrow peaks and in dips. Those at the Fermi level are averaged over about 0.1 eV, so beside a steep edge they take in its tail.", "The rest of the states lies in shells that aren't named, such as most elements' outer s, or in no orbital, as between the atoms. Most metals' empty p shells aren't projected on, so their neighbours' counts and shares take in part of that weight.", "The d shell of Sc is wide enough to take in part of the neighbours' states, so its weight in the filled states and at the Fermi level can be too high.", "These states are calculated without spin–orbit coupling, which would split Ir 5d."], "values": {"filled_shells": {"Sc 3d": {"electrons_per_atom": 1.9, "centre_eV": -2.36, "lower_mark_eV": -6.7, "upper_mark_eV": -0.5}, "Ir 5d": {"electrons_per_atom": 8.1, "centre_eV": -3.17, "lower_mark_eV": -5.3, "upper_mark_eV": -1.4}, "Ge 4s": {"electrons_per_atom": 1.4, "centre_eV": -9.72, "lower_mark_eV": -10.9, "upper_mark_eV": -4.6}, "Ge 4p": {"electrons_per_atom": 3.1, "centre_eV": -3.93, "lower_mark_eV": -6.1, "upper_mark_eV": -0.9}}, "states_at_the_fermi_level_per_eV_per_atom": 0.24, "mean_states_per_eV_per_atom_in_ranges_from_the_fermi_level": {"−1.5 to 0 eV": 0.55, "−0.3 to 0 eV": 0.22, "0 to 0.3 eV": 0.24, "0 to 1.5 eV": 0.5}, "shares_at_the_fermi_level_percent": {"Sc 3d": 45, "Ir 5d": 28, "Ge 4p": 19, "Ge 4s": 2, "the rest": 7}, "states_at_the_fermi_level_per_eV_per_atom_of_its_element": {"Sc 3d": 0.33, "Ir 5d": 0.2, "Ge 4s": 0.013, "Ge 4p": 0.14}}, "structure": {"cell": {"a": 6.491, "b": 4.131, "c": 7.453}, "sites": [["Sc", "4c", 0.0143, 0.25, 0.1895], ["Ir", "4c", 0.1621, 0.25, 0.5576], ["Ge", "4c", 0.283, 0.25, 0.8785]], "relaxed_in": "r²SCAN", "starting_structure": "a calculated one from the Materials Project"}, "ground_state": {"method": "r²SCAN", "program": "our DFT code", "energy_above_hull_meV_per_atom": 0, "magnetic_order": "none"}, "notes_on_the_results": {"notes": ["Within 1.5 eV of the Fermi level the density of states, per eV and atom and averaged over about 0.1 eV, is highest (0.84) at +0.90 eV. Within 1.5 eV of the Fermi level it is lowest (0.21) at −0.15 eV."]}, "run_times": {"this_property": ["Our DFT code, r²SCAN single point with density of states (12 atoms, 270 k-points, 1,440-point k-mesh for the density of states): 31 s on 16 vCPUs (AMD EPYC)."]}}